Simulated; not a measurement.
{"step": "PhEt* → cyclo[C(CHCH3)CHCHCHCHCH]* + H*", "abbreviations": {"PhEt": "ethylbenzene, C8H10"}, "face": "Mo(110)", "about": "Part of a network of reactions for the thermal atomic layer deposition of Mo on itself. The slab was cut from the crystal at rev-vdW-DF2's lattice (a = 3.149 Å), and is 6.7 Å thick, with its lowest 50% of atoms held. In rev-vdW-DF2's tests of this slab with Cl, CO and an adatom, a finer k-mesh than the energies' moved an energy of adsorption by up to 0.03 eV (1.5%), a wider cell (where the site was the same) by 0.02 eV (0.8%), and more held layers by 0.02 eV (0.9%), where the percentages are of those energies' mean size. ", "method": "Plane-wave PAW DFT in our DFT code. rev-vdW-DF2 made the structures and vibrations, from starts that learned potentials proposed, and r²SCAN+rVV10, optB88-vdW and RPBE are single points on those structures. optB88-vdW is close kin to rev-vdW-DF2, so their agreement shows little, and RPBE has no dispersion, so it binds large fragments too weakly. A star marks what is adsorbed. Each fragment is alone in its cell on a clean face, where a film that grows is crowded and rough. Energies are electronic, with no zero-point energy unless they say so. The slab is Mo64, with its lowest 32 atoms held, in a cell of 1.12 nm² by 25 Å, with a dipole correction. Its k-mesh is 2×2 shifted for structures and 3×3 for energies, which are extrapolated from a Gaussian smearing of 0.2 eV. Each energy had a search for lower electronic states. rev-vdW-DF2's also tested for a magnet, and the other methods have spin only where it found one. Wavenumbers are with the slab held still, so by the reduced mass the stretch of a bond to one of its atoms is too low, by up to about half where that atom is much the lighter. Reactants and products are each at their lowest found, and apart, from runs that aren't among those timed here. Free molecules and solids were relaxed in rev-vdW-DF2 too, in cells and meshes of their own, and each method has one cutoff for them and the slab. Atoms count as bonded within 1.22 times the sum of their covalent radii plus 0.1 Å, and hollows of different stacking aren't told apart.", "search": "The learned potential PET-MAD began 18 scans and 40 guesses with the bonds half made, and refined the lowest, which it also tried at 24 other places. Another learned potential climbed from 32 copies of the lowest tops. DFT tried 3 of the lowest paths, and a lower one may exist. Moves between sites and conformers are taken to be faster than the step. One calculator jumped between all these structures, which is the likely cause of any warning on its trajectory's energy.", "known_errors": ["Against 15 barriers of small molecules on Ru, Rh, Ir and NiAl, derived from measurements (three are those of functionals that match molecular beams, one of them RPBE), the mean absolute error was 0.41 eV (46% of the mean size) in rev-vdW-DF2, 0.50 (55%) in r²SCAN+rVV10, 0.35 (39%) in optB88-vdW and 0.16 (18%) in RPBE. On average rev-vdW-DF2 put the 7 from the gas 0.56 eV (77%) too low, the 5 splittings on the surface 0.29 eV (31%) too low and the 3 recombinations 0.28 eV (22%) too high. In rev-vdW-DF2, 29 differences between them of over 0.2 eV (0.87 on average) were 58% off, and 86% had the right sign. So rev-vdW-DF2 missed our pass mark (0.2 eV and 25%, with differences under 50% off and 85% right in sign). RPBE met it. Trends between faces are barely tested. No measured case had a halogen, a precursor or a large ligand, or was on Mo or a silicide.", "A random 162 steps were searched again on PET-MAD alone, about three times as hard and from another seed. In rev-vdW-DF2 its top was over 0.1 eV lower (about 14% of a typical barrier) in 24, and that much higher in 11. Only 10 of the lower ones were converged saddles that lead to the products, and those were at most 0.5 eV lower.", "As a test of the program alone, VASP made r²SCAN+rVV10 single points on the same structures for 1099 steps of smaller fragments without spin. Its barriers differed from our DFT code's by a mean 0.004 eV (0.6% of their mean size), and by at most 0.03."], "outcome": "The top is a saddle that was converged on DFT's forces, with a negative curvature along its mode. DFT relaxations from its two sides gave the structures before and after it. Those could stop at 0.05 eV/Å, so either may be a shelf and no true minimum.", "top_above_the_reactants_eV": {"rev-vdW-DF2": 0.19, "r²SCAN+rVV10": 0.17, "optB88-vdW": 0.24, "RPBE": 0.37, "range": "0.20 eV, 82% of their mean size (0.07 eV without RPBE)"}, "top_above_the_free_molecule_eV": {"rev-vdW-DF2": -2.45, "r²SCAN+rVV10": -2.77, "optB88-vdW": -2.23, "RPBE": -0.43, "range": "2.34 eV, 119% of their mean size (0.54 eV without RPBE)", "signs": "agree"}, "reaction_energy_eV": {"rev-vdW-DF2": -0.7, "r²SCAN+rVV10": -0.85, "optB88-vdW": -0.59, "RPBE": -0.3, "range": "0.55 eV, 90% of their mean size (0.26 eV without RPBE)", "signs": "agree"}, "rates": {"about": "By transition-state theory, at kT/h over the highest in free energy of the top and the two sides, with no tunnelling, diffusion or count of equivalent paths. Where two fragments meet, a constant is per site, and is to be multiplied by both coverages. The adsorbate's atoms vibrate harmonically on a rigid slab, with imaginary modes and those under 50 cm⁻¹ raised to that, which understates the entropy of what is loosely bound.", "°C": [200, 300, 400], "forward": {"rev-vdW-DF2_zero_point_change_to_the_top_eV": -0.13, "rev-vdW-DF2_prefactor_over_the_top_at_300_°C_per_s": "2.4e+12", "log10_rate_constant_per_s": {"rev-vdW-DF2": [11.7, 11.8, 12.0], "r²SCAN+rVV10": [11.9, 12.0, 12.1], "optB88-vdW": [11.2, 11.4, 11.6], "RPBE": [9.7, 10.3, 10.6], "range": [2.2, 1.7, 1.5], "range_without_RPBE": [0.7, 0.6, 0.5]}}, "backward": {"rev-vdW-DF2_zero_point_change_to_the_top_eV": 0.03, "rev-vdW-DF2_prefactor_over_the_top_at_300_°C_per_s": "3.7e+13", "log10_rate_constant_per_s": {"rev-vdW-DF2": [3.6, 5.4, 6.7], "r²SCAN+rVV10": [2.2, 4.3, 5.7], "optB88-vdW": [4.3, 6.0, 7.2], "RPBE": [5.9, 7.3, 8.3], "range": [3.7, 3.0, 2.6], "range_without_RPBE": [2.1, 1.7, 1.5]}}, "from_the_gas": {"about": "Of an ideal gas that is trapped at every collision, and then either leaves or takes this step, on 15 sites a nm².", "collisions_per_site_and_s_at_10_Pa": [7800.0, 7100.0, 6600.0], "log10_chance_per_collision": {"rev-vdW-DF2": [0.0, 0.0, 0.0], "r²SCAN+rVV10": [0.0, 0.0, 0.0], "optB88-vdW": [0.0, 0.0, 0.0], "RPBE": [-0.1, -0.7, -1.2], "range": [0.1, 0.7, 1.2], "range_without_RPBE": [0.0, 0.0, 0.0]}}}, "in_rev-vdW-DF2": {"apart": {"PhEt*": "C to 1 Mo (×3); C to 3 Mo; C to 2 Mo (×2)", "cyclo[C(CHCH3)CHCHCHCHCH]*": "H to 1 Mo; C to 2 Mo (×3); C to 1 Mo (×4)", "H*": "H to 3 Mo"}, "along_the_path": {"before": {"eV_against_the_top_on_the_structures_mesh": -0.09, "parting_C5–H6_Å": 1.19, "bonded": "C to 1 Mo (×5); H to 1 Mo; C to 2 Mo (×2)"}, "top": {"eV_against_the_top_on_the_structures_mesh": 0.0, "parting_C5–H6_Å": 1.47, "bonded": "C to 1 Mo (×5); H to 1 Mo; C to 2 Mo (×2)"}, "after": {"eV_against_the_top_on_the_structures_mesh": -0.46, "parting_C5–H6_Å": 2.34, "bonded": "C to 1 Mo (×5); H to 3 Mo; C to 2 Mo (×2)"}}, "at_the_top": {"bonds_to_the_slab_Å": {"C5–Mo(s)": [2.44], "H6–Mo(s)": [1.83], "C8–Mo(s)": [2.49], "C9–Mo(s)": [2.26], "C11–Mo(s)": [2.52, 2.65], "C13–Mo(s)": [2.19], "C15–Mo(s)": [2.52, 2.64], "C17–Mo(s)": [2.26]}, "own_bonds_Å": {"C1–C5": 1.52, "C5–C8": 1.46, "C8–C9": 1.46, "C9–C11": 1.44, "C11–C13": 1.45, "C13–C15": 1.45, "C8–C17": 1.46, "C15–C17": 1.44}, "bader_charge_e": -1.06, "bader_charges_e": {"C1": 0.03, "C5": -0.09, "C8": -0.13, "C9": -0.18, "C11": -0.17, "C13": -0.19, "C15": -0.18, "C17": -0.18}, "work_function_eV": {"clean": 4.84, "with_it": 3.91}, "d_band_centre_of_the_bonded_atoms_when_clean_eV": -0.21, "largest_move_of_a_slab_atom_Å": 0.14, "wavenumbers_cm-1": "843i 69 104 111 142 214 233 247 255 262 364 426 456 502 506 550 563 607 658 687 716 737 833 855 892 945 953 965 1016 1046 1091 1106 1111 1172 1233 1295 1331 1337 1355 1361 1371 1405 1427 1436 1693 2919 2978 2992 2996 3007 3009 3048 3062 3079", "structure_Å": "C1 0.00 0.00 3.36; H2 0.70 0.71 2.89; H3 0.36 -0.23 4.37; H4 -0.97 0.51 3.44; C5 -0.15 -1.27 2.54; H6 -0.99 -0.69 1.50; H7 -0.96 -1.91 2.92; C8 1.04 -2.07 2.24; C9 0.92 -3.52 2.28; H10 0.02 -3.95 2.72; C11 2.10 -4.34 2.25; H12 2.00 -5.39 2.57; C13 3.43 -3.76 2.32; H14 4.23 -4.33 2.81; C15 3.54 -2.32 2.24; H16 4.49 -1.88 2.56; C17 2.38 -1.47 2.29; H18 2.50 -0.48 2.73; Mo(s) -0.01 -1.34 0.10; Mo(s) 0.91 -3.94 0.06; Mo(s) 3.65 -3.92 0.14; Mo(s) 2.75 -1.32 0.06"}}, "notes": ["No barrier was sought between the gas and its adsorbed state."], "run_times": ["a search for a fragment's poses with the learned potential PET-MAD (82 atoms): 211 s on 16 vCPUs (AMD EPYC).", "a search for a step's saddles with the learned potential PET-MAD (82 atoms): 752 s on 16 vCPUs (AMD EPYC).", "rev-vdW-DF2 search for a saddle and its ends in our DFT code, with the learned potential PET-MAD choosing the steps (82 atoms): 583 s on 16 vCPUs (AMD EPYC).", "rev-vdW-DF2 relaxation of a slab in our DFT code (64 atoms): 29 s on 16 vCPUs (AMD EPYC).", "rev-vdW-DF2 single point on a slab in our DFT code, with a search for lower electronic states, 3 runs (64 to 82 atoms): 20 to 281 s each on 16 vCPUs (AMD EPYC).", "r²SCAN+rVV10 single point on a slab in our DFT code, with a search for lower electronic states, 2 runs (64 to 82 atoms): 145 to 166 s each on 16 vCPUs (AMD EPYC).", "optB88-vdW single point on a slab in our DFT code, with a search for lower electronic states, 2 runs (64 to 82 atoms): 41 to 49 s each on 16 vCPUs (AMD EPYC).", "RPBE single point on a slab in our DFT code, with a search for lower electronic states, 2 runs (64 to 82 atoms): 45 to 67 s each on 16 vCPUs (AMD EPYC).", "searches for saddles and their ends with a learned potential, and not DFT (82 atoms): 18 s on one shared H100.", "rev-vdW-DF2 force constants of an adsorbate by finite differences in our DFT code, 3 runs (82 atoms): 488 to 506 s each on 16 vCPUs (AMD EPYC)."]}